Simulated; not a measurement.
{"fragment": "CH2NCH", "formula": "C2H3N", "face": "δ-Ni₂Si(100)", "about": "Part of a network of reactions for the thermal atomic layer deposition of Ni2Si on itself. The slab was cut from the crystal at rev-vdW-DF2's lattice (a = 5.016, b = 3.715, c = 7.040 Å), and is 6.9 Å thick, with its lowest 44% of atoms held and Ni outermost. In rev-vdW-DF2 it had the lowest surface energy, by only 1 to 3%, of 57 endings of 9 low-index faces that aren't polar, each in its smallest cell, at chemical potentials midway between those of the film's equilibria with its two neighbouring solids. In rev-vdW-DF2's tests of this slab with Cl, CO and an adatom, a finer k-mesh than the energies' moved an energy of adsorption by up to 0.007 eV (0.5%), a wider cell (where the site was the same) by 0.009 eV (0.7%), and more held layers by 0.07 eV (5.0%), where the percentages are of those energies' mean size. The film is taken to be this form of the crystal, though it may grow in another, or be amorphous.", "method": "Plane-wave PAW DFT. rev-vdW-DF2 made the structures and vibrations, from starts that learned potentials proposed, and r²SCAN+rVV10, optB88-vdW and RPBE are single points on those structures. optB88-vdW is close kin to rev-vdW-DF2, so their agreement shows little, and RPBE has no dispersion, so it binds large fragments too weakly. A star marks what is adsorbed. Each fragment is alone in its cell on a clean face, where a film that grows is crowded and rough. Energies are electronic, with no zero-point energy unless they say so. The slab is Ni48Si24, with its lowest 32 atoms held, in a cell of 1.05 nm² by 22.5 Å, with a dipole correction. Its k-mesh is 2×2 shifted for structures and 3×3 for energies, which are extrapolated from a Gaussian smearing of 0.2 eV. Each energy had a search for lower electronic states. rev-vdW-DF2's also tested for a magnet, and the other methods have spin only where it found one. Free molecules and solids were relaxed in rev-vdW-DF2 too, in cells and meshes of their own, and each method has one cutoff for them and the slab. Atoms count as bonded within 1.22 times the sum of their covalent radii plus 0.1 Å, and hollows of different stacking aren't told apart. Wavenumbers are with the slab held still, so by the reduced mass the stretch of a bond to one of its atoms is too low, by up to about half where that atom is much the lighter.", "search": "The learned potential PET-MAD relaxed 112 starts, which were made by docking it at random sites. It then tried 64 changes to the lowest. Another learned potential relaxed 144 more starts. DFT relaxed 5 of the proposed structures.", "known_errors": ["Against 9 binding energies of H, O and small molecules on Ru, Rh and Ir, derived from measurements, the mean absolute error was 0.33 eV (29% of the mean size) in rev-vdW-DF2, 0.49 (43%) in r²SCAN+rVV10, 0.33 (29%) in optB88-vdW and 0.29 (25%) in RPBE. In rev-vdW-DF2, all of them were too strong. RPBE's error is mostly that of NH₃ and two alkanes, which it binds too weakly or not at all. In rev-vdW-DF2, 7 differences between them of over 0.2 eV (0.61 on average) were 25% off, and 100% had the right sign. So rev-vdW-DF2 missed our pass mark (0.2 eV and 25%, with differences under 50% off and 85% right in sign). Trends between faces are barely tested. No measured case had a halogen, a precursor or a large ligand, or was on Mo or a compound.", "A random 75 early fragments were searched again, about three times as hard and from another seed. In rev-vdW-DF2 that found a state over 0.1 eV lower (3% of a mean formation energy) in 6 of them, by at most 0.8 eV. The larger ones among them had had about 50 to 65 starts on PET-MAD, where later ones have 112."], "formation_energy_eV": {"reaction": "2 CH4(g) + NH3(g) → CH2NCH* + 4 H2(g)", "rev-vdW-DF2": 2.89, "r²SCAN+rVV10": 3.25, "optB88-vdW": 2.83, "RPBE": 3.76, "range": "0.93 eV, 29% of their mean size (0.42 eV without RPBE)", "signs": "agree"}, "in_rev-vdW-DF2": {"bonded": "C to 1 Ni (×2)", "bonds_to_the_slab_Å": {"C1–Ni(s)": [1.91], "C4–Ni(s)": [2.04]}, "own_bonds_Å": {"C1–H2": 1.11, "C1–N3": 1.24, "N3–C4": 1.36, "C4–H5": 1.1, "C4–H6": 1.1}, "bader_charge_e": -0.15, "bader_charges_e": {"C1": 0.58, "H2": 0.08, "N3": -1.26, "C4": 0.33, "H5": 0.05, "H6": 0.05}, "work_function_eV": {"clean": 4.95, "with_it": 4.63}, "d_band_centre_of_the_bonded_atoms_when_clean_eV": -1.33, "largest_move_of_a_slab_atom_Å": 0.13, "wavenumbers_cm-1": "80 106 147 278 317 389 461 543 797 865 1027 1092 1123 1403 1741 2918 2939 2997", "poses_and_their_eV_above_it_on_the_structures_mesh": [["C to 1 Ni (×2)", 0.0], ["C to 1 Ni (×2); N to 1 Ni", 0.04], ["C to 2 Ni; N to 1 Ni; C to 1 Ni", 0.17], ["C to 2 Ni; N to 1 Ni; C to 1 Si", 0.33], ["C to 1 Ni; N to 1 Ni; C to 1 Ni and 1 Si", 0.43]], "structure_Å": "C1 0.00 0.00 1.87; H2 0.61 -0.58 2.58; N3 -0.84 0.80 2.32; C4 -1.78 1.74 2.04; H5 -1.48 2.74 2.40; H6 -2.77 1.45 2.42; Ni(s) 0.47 -0.42 0.07; Ni(s) -2.17 2.08 0.07"}, "run_times": ["a search for a fragment's poses with the learned potential PET-MAD (78 atoms): 529 s on 16 vCPUs (AMD EPYC).", "relaxations with a learned potential, and not DFT (78 atoms): 21 s on one shared H100.", "rev-vdW-DF2 relaxation of a slab, 6 runs (72 to 78 atoms): 23 to 252 s each on 16 vCPUs (AMD EPYC, Intel Xeon).", "rev-vdW-DF2 single point on a slab, with a search for lower electronic states, 4 runs (72 to 78 atoms): 21 to 234 s each on 16 vCPUs (AMD EPYC).", "r²SCAN+rVV10 single point on a slab, with a search for lower electronic states, 2 runs (72 to 78 atoms): 89 to 370 s each on 16 vCPUs (AMD EPYC, Intel Xeon).", "optB88-vdW single point on a slab, with a search for lower electronic states, 2 runs (72 to 78 atoms): 32 to 184 s each on 16 vCPUs (AMD EPYC, Intel Xeon).", "RPBE single point on a slab, with a search for lower electronic states, 2 runs (72 to 78 atoms): 26 to 30 s each on 16 vCPUs (AMD EPYC).", "rev-vdW-DF2 force constants of an adsorbate by finite differences in the DFT code (78 atoms): 405 s on 16 vCPUs (AMD EPYC)."]}